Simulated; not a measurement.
{"formula": "BaSiO3", "space_group": "C2/c", "property": "Bader charges", "method": {"name": "r²SCAN, with Bader's analysis of the density", "program": "our DFT code", "known_error": "In our tests on over 100 crystals, our DFT code's and VASP's mean charges of an element differed by 0.01 e in the median, and by about 0.3 e at most, in perchlorates, where our DFT code's match a calculation with all the electrons."}, "notes": ["Sites are numbered by element in the order of the structure's list, and are given only where an element's atoms differ by 0.05 e or more.", "A Bader charge is not an oxidation state: in a salt it's usually smaller, and in an alloy it also counts how the atoms share the space.", "Our own script averages the atoms' charges, and gives any maximum of the density on a bond between two like atoms of a non-metal or metalloid to those atoms.", "The remaining notes are on the crystal's structure and ground state.", "The gap in r²SCAN is typically 20 to 30% too narrow, by our tests."], "structure": {"cell": {"a": 12.977, "b": 7.513, "c": 11.343, "beta": 111.82}, "sites": [["Ba", "4c", 0.25, 0.25, 0], ["Ba", "8f", 0.0879, 0.2376, 0.4991], ["Si", "4e", 0, 0.8208, 0.25], ["Si", "8f", 0.1188, 0.463, 0.2466], ["O", "4e", 0, 0.3796, 0.25], ["O", "8f", 0.0448, 0.0763, 0.8826], ["O", "8f", 0.101, 0.316, 0.748], ["O", "8f", 0.125, 0.4121, 0.1128], ["O", "8f", 0.2145, 0.4122, 0.379]], "relaxed_in": "r²SCAN", "starting_structure": "a calculated one from the Alexandria database"}, "values": {"mean_charges_e": {"Ba": 1.66, "Si": 3.3, "O": -1.65}, "charges_of_unlike_sites_e": {"O1": -1.7, "O2": -1.63, "O3": -1.7, "O4": -1.63, "O5": -1.63}, "mean_basin_volumes_Å3": {"Ba": 25.0, "Si": 2.9, "O": 18.4}}, "ground_state": {"method": "r²SCAN", "program": "our DFT code", "energy_above_hull_meV_per_atom": 0, "magnetic_order": "none"}, "notes_on_the_results": {"notes": ["The basins leave out 3% of the cell, where the density is under 0.001 electrons per bohr³."]}, "run_times": {"this_property": ["Our DFT code, r²SCAN single point with Bader charges (30 atoms, 75 k-points): 19 s on 16 vCPUs (AMD EPYC)."]}}